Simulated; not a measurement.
{"material": "amorphous Hf₅₂Zr₂₄Ta₁₅Al₉ oxide", "nominal_atomic_percent": {"Al": 2.97, "Hf": 17.16, "O": 67.0, "Ta": 4.95, "Zr": 7.92}, "how_its_cells_were_made": "The learned potential PET-MAD-S 1.6 cooled 6 melts of about 100 atoms (starting temperature 4400 to 4500 K) at 96 to 99 K/ps, with its pressure corrected to DFT's, to 45% of their starting temperature, and then to 300 K in a few ps. VASP, in r²SCAN+rVV10 without spin, then relaxed each glass's atoms and volume at 0 K. Springs kept the hot anions from pairing. So fast a quench leaves more disorder than a real glass has, and the composition may really crystallise or unmix.", "cell": "Number 2 of 6. One cell's values scatter about the glass's.", "atoms_in_the_cell": {"Al": 3, "Hf": 17, "O": 67, "Ta": 5, "Zr": 8}, "structure": {"method": "A learned potential's quench, last relaxed in r²SCAN+rVV10 by our DFT code.", "cubic_cell_side_angstrom": 10.713, "positions_angstrom": {"Al": [[9.56, 8.9, 2.62], [3.36, 1.82, 4.66], [2.98, 7.01, 9.94]], "Hf": [[1.63, 9.0, 7.54], [7.41, 7.67, 0.25], [10.43, 9.2, 10.68], [1.24, 6.25, 1.57], [4.45, 5.85, 2.02], [4.62, 9.33, 1.39], [9.41, 2.53, 2.86], [6.32, 7.83, 4.02], [3.83, 6.82, 6.29], [5.63, 4.13, 4.79], [8.65, 5.61, 3.26], [6.85, 6.16, 7.38], [5.08, 8.74, 8.66], [1.65, 0.85, 1.7], [7.78, 4.26, 0.38], [5.1, 2.23, 1.98], [7.83, 10.38, 8.31]], "O": [[4.85, 4.05, 2.89], [1.14, 1.74, 10.64], [3.17, 7.44, 8.22], [2.78, 8.51, 5.8], [8.13, 1.01, 2.61], [9.43, 1.32, 4.78], [9.95, 5.97, 5.1], [8.88, 5.8, 7.54], [1.23, 6.88, 10.22], [1.8, 1.47, 5.35], [3.38, 1.58, 2.92], [8.44, 7.67, 3.47], [6.63, 5.68, 3.83], [2.53, 5.13, 2.8], [10.59, 5.09, 2.68], [1.08, 9.44, 9.35], [5.77, 0.26, 1.42], [3.04, 7.5, 1.9], [6.79, 4.31, 9.02], [4.19, 8.25, 10.4], [5.49, 7.84, 6.93], [9.21, 7.68, 9.85], [6.68, 9.5, 9.98], [9.18, 2.98, 7.94], [4.38, 6.83, 4.27], [8.01, 3.93, 2.31], [10.64, 10.4, 1.58], [9.14, 10.53, 9.86], [6.66, 2.52, 0.69], [0.57, 1.94, 3.06], [0.68, 3.74, 5.85], [9.47, 4.8, 10.0], [8.22, 6.14, 1.22], [3.99, 2.71, 0.39], [7.52, 7.12, 5.72], [5.26, 2.42, 8.2], [5.26, 5.35, 6.43], [8.33, 9.22, 1.29], [1.65, 10.22, 3.57], [4.38, 0.76, 5.68], [10.64, 7.83, 1.63], [7.25, 3.93, 6.33], [9.98, 9.41, 4.28], [9.36, 2.58, 0.62], [3.49, 4.62, 8.34], [4.65, 9.21, 3.4], [3.7, 3.4, 5.42], [1.27, 7.13, 3.85], [2.32, 5.55, 6.11], [6.07, 2.21, 4.11], [5.91, 7.59, 1.84], [3.51, 5.61, 0.16], [0.46, 10.2, 6.46], [2.67, 2.06, 7.75], [3.39, 10.06, 8.15], [2.91, 10.17, 1.16], [8.98, 3.78, 4.41], [7.01, 9.63, 4.61], [7.51, 1.13, 6.73], [5.79, 10.47, 7.9], [8.62, 9.04, 7.18], [0.81, 4.24, 8.46], [1.06, 4.38, 0.55], [5.85, 5.07, 0.6], [0.27, 7.48, 7.28], [6.47, 7.08, 9.17], [7.46, 1.48, 9.36]], "Ta": [[4.24, 0.92, 7.49], [0.42, 0.39, 4.8], [0.16, 3.28, 10.19], [7.3, 2.72, 7.94], [2.26, 3.81, 7.16]], "Zr": [[9.39, 7.96, 5.69], [9.47, 4.21, 6.28], [1.2, 5.2, 4.34], [2.73, 8.53, 3.76], [7.41, 0.77, 4.67], [10.35, 6.32, 8.91], [4.72, 4.03, 9.89], [7.69, 0.62, 0.59]]}}, "density": {"method": "The volume that VASP's r²SCAN+rVV10 gave after the learned potential's quench.", "known_error": "It was 4% from the measured density (root mean square) in 45 oxide glasses and dense films.", "g_per_cm3": 7.86}, "thermal_conductivity": {"method": "Calculated by the harmonic theory of Allen and Feldman, in r²SCAN+rVV10 without spin, by our plane-wave PAW DFT code. That relaxed the cell's atoms again at its volume, to 0.003 eV/Å, and found its force constants by perturbation theory, at 500 eV and Γ. They were interpolated to 4×4×4 wavevectors, with the long-ranged forces of the Born charges. A mode's diffusivity sums its couplings to the others by the heat flux, and we gave that sum's delta function a Gaussian's standard deviation of 1.1 meV, which is four spacings of the lower half of the modes. The modes have Bose–Einstein statistics, and the structure is frozen at every temperature. Anharmonicity, the long free paths of sound waves, any electrons' heat and a film's interfaces are left out.", "known_error": "It usually reads low, and it failed its check on films. For about 55 bulk oxide glasses at room temperature, it gave a median 0.8 of the measured value, and 0.65 to 1.1 for eight in ten. About a quarter of those were measured as diffusivities, which we multiplied by our own heat capacities. For 19 oxide and nitride films the median was 0.8 too, but that range was 0.5 to 1.6, and it predicted the changes between one laboratory's films no better than assuming none. In–Zn and In–Ga–Zn oxides read 0.45 to 0.75, and no oxide of Hf or Zr could be checked. Other temperatures are nearly unchecked, and the cold values can be much lower still, as Si₃N₄'s was at 100 K.", "at_300_k_w_per_m_k": 0.889, "along_x_y_and_z_at_300_k_w_per_m_k": [0.884, 0.855, 0.929], "by_temperature_w_per_m_k": {"100 K": 0.434, "150 K": 0.602, "200 K": 0.729, "250 K": 0.822, "300 K": 0.889, "400 K": 0.974, "500 K": 1.02, "600 K": 1.05}}, "dielectric_response": {"method": "Perturbation theory in r²SCAN+rVV10 by our DFT code, on a shifted 2×2×2 mesh, with the ions' part from the harmonic modes at Γ. One soft mode can dominate that part in a cell.", "known_error": "These weren't themselves checked against measurements. In 356 oxide cells both constants were a median 2% above those of a method in VASP, whose static constant erred by about 25% against measured oxides. That one was 1.6 to 1.8 times too high for five of nine films with much La or Zr, and only 0.4 to 0.6 of the four highest measured constants, those of Nb₂O₅, SrTa₂O₆, LaLuO₃ and a bismuth borate.", "electronic_dielectric_constant": 4.42, "static_dielectric_constant": 22.8, "mean_born_charges_e": {"Al": 3.14, "Hf": 5.09, "O": -2.51, "Ta": 6.02, "Zr": 5.22}}, "run_times": ["r²SCAN+rVV10 relaxation, perturbation theory with a field and Allen–Feldman sums in our DFT code (100 atoms): 684 s on 16 vCPUs (AMD EPYC)."]}